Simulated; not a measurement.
{"formula": "W7MoSe16", "space_group": "P-6m2", "property": "orbital make-up of the electronic states", "method": {"name": "r²SCAN+rVV10, with Löwdin's projections of the states", "program": "our DFT code", "known_error": "In our tests on 61 crystals, our DFT code and VASP agreed within 0.05 eV on a centre and 1 point on a share nine times in ten, but another choice of orbitals often changes a share by 10 to 60% of itself, and typically moves a centre by 0.1 eV, or by 0.3 for an early metal's d and 0.7 for a metal's p."}, "notes": ["Our DFT code projects the states on free atoms' orbitals, made orthogonal by Löwdin's method, and our own script averages over energy, so counts and shares are approximate.", "A shell's centre is the mean energy of the middle 80% of its filled states, over all its element's atoms, and its marks are the means around their 10% and 90% points. Its count includes its share of the bonds, so a formally empty shell has one too.", "Energies are from the valence-band top, and states are counted down to −17 eV. A shell may have gaps between its marks, so its centre is a mean and needn't be a level. Weight in a distant band can pull a mark far out, and the centre too.", "The shares of the highest filled and the lowest empty state are means over any states that are degenerate with them. Those within 0.3 eV can differ, since a flatter band nearby can outweigh that state.", "The rest of the states lies in shells that aren't named, such as most elements' outer s, or in no orbital, as between the atoms. Most metals' empty p shells aren't projected on, so their neighbours' counts and shares take in part of that weight.", "These states are calculated without spin–orbit coupling, which would split Se 4p and W 5d."], "caution": "The crystal's structure or ground state is in some doubt; see the notes after the results.", "values": {"filled_shells": {"W 5d": {"electrons_per_atom": 5.0, "centre_eV": -3.21, "lower_mark_eV": null, "upper_mark_eV": -0.9}, "Mo 4d": {"electrons_per_atom": 5.3, "centre_eV": -3.0, "lower_mark_eV": null, "upper_mark_eV": -0.9}, "Se 4p": {"electrons_per_atom": 4.2, "centre_eV": -3.74, "lower_mark_eV": -6.1, "upper_mark_eV": -1.6}}, "shares_within_0.3_eV_of_the_valence_band_top_percent": {"W 5d": 57, "Se 4p": 28, "Mo 4d": 8, "the rest": 7}, "shares_within_0.3_eV_of_the_conduction_band_bottom_percent": {"W 5d": 45, "Se 4p": 32, "Mo 4d": 15, "the rest": 8}, "shares_of_the_highest_filled_state_percent": {"W 5d": 56, "Se 4p": 26, "Mo 4d": 10, "the rest": 8}, "shares_of_the_lowest_empty_state_percent": {"W 5d": 42, "Se 4p": 35, "Mo 4d": 15, "the rest": 8}}, "structure": {"cell": {"a": 6.602, "c": 13.143}, "sites": [["W", "1a", 0, 0, 0], ["W", "3j", 0.5, 0.5, 0], ["W", "3k", 0.8327, 0.1673, 0.5], ["Mo", "1d", "1/3", "2/3", 0.5], ["Se", "2g", 0, 0, 0.3737], ["Se", "2h", "1/3", "2/3", 0.1267], ["Se", "6n", 0.5001, 0.4999, 0.3734], ["Se", "6n", 0.8333, 0.1667, 0.1267]], "relaxed_in": "r²SCAN+rVV10", "starting_structure": "an ordered model of a disordered alloy, made by putting other elements into a structure from the Materials Project or the Crystallography Open Database and relaxing it with the learned potential PET-OMat"}, "ground_state": {"method": "r²SCAN+rVV10", "program": "our DFT code", "energy_above_hull_meV_per_atom": 0, "magnetic_order": "none"}, "notes_on_the_results": {"notes": ["Part of W 5d lies far down, among the s bands, which pull its lower mark down to −8.2 eV, so that isn't given as a value.", "Part of Mo 4d lies far down, among the s bands, which pull its lower mark down to −7.7 eV, so that isn't given as a value.", "The remaining notes are on the crystal's structure and ground state.", "At its size, the gap in r²SCAN+rVV10 is typically 20 to 40% too narrow, by our tests, and can be under half the real one."]}, "run_times": {"this_property": ["Our DFT code, r²SCAN+rVV10 single point with density of states (24 atoms, 75 k-points, 500-point k-mesh for the density of states): 67 s on 16 vCPUs (AMD EPYC)."]}}